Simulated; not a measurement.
{"formula": "ZnNi4O8", "space_group": "R-3m", "property": "refractive index and optical absorption", "method": {"name": "r²SCAN+U by independent particles, moved to HSE06's gap, without excitons, local fields, phonons or spin–orbit coupling", "program": "dft", "known_error": "We have no test on magnets, and in our tests on 54 other crystals with direct gaps over 1.2 eV, it missed the refractive index measured below the gap by 3% on average."}, "notes": ["HSE06 can hold up moments and open a false gap in a compound that is really a metal, as many with one d electron or a mixed valence are.", "The onsets share the error of HSE06's gap. In our tests on 44 magnetic insulators of 3d metals, HSE06 missed the measured gap, mostly an edge of absorption, by 0.7 eV on average, and was usually too wide.", "The remaining notes are on the crystal's structure and ground state.", "In our tests on oxides of divalent Mn or Ni, the gap in r²SCAN with a U was mostly too narrow, by up to 1.8 eV.", "r²SCAN+U can choose the wrong magnetic order, or give one to a crystal that really has none."], "caution": "Some of these results are doubtful; see the notes after them.", "values": {"refractive_index_at_long_wavelengths": 2.6, "electronic_permittivity": 6.77, "refractive_index_at_589_nm": 2.92, "refractive_index_at_589_nm_by_polarisation": {"across c": 3.08, "along c": 2.58}, "birefringence_at_long_wavelengths": 0.4, "birefringence_at_589_nm": 0.507, "abbe_number": null, "onset_of_direct_absorption_at_1_per_μm_eV": 2.17, "onset_above_band_gap_eV": 0.68, "onset_of_direct_absorption_at_10_per_μm_eV": 3.02, "direct_absorption_at_589_nm_per_μm": 0.71, "efficiency_of_an_ideal_solar_cell_0.5_μm_thick_by_direct_absorption_percent": 12.8}, "structure": {"cell": {"a": 5.654, "c": 14.817}, "sites": [["Zn", "3a", 0, 0, 0], ["Ni", "3b", 0, 0, 0.5], ["Ni", "9d", 0.5, 0, 0.5], ["O", "6c", 0, 0, 0.2305], ["O", "18h", 0.1539, 0.8461, 0.099]], "relaxed_in": "r²SCAN+U (U = 2.4 eV on Ni)", "starting_structure": "a calculated one from the Alexandria database"}, "ground_state": {"method": "r²SCAN+U", "program": "dft", "energy_above_hull_meV_per_atom": 85, "magnetic_order": "antiferromagnetic"}, "notes_on_the_results": {"notes": ["Every transition is moved up by 1.19 eV, which makes the least direct gap 1.49 eV, as in HSE06. That is also its band gap, to within 0.02 eV.", "The transition across r²SCAN+U's least direct gap is forbidden or nearly so: its Kane energy 2|p|²/m is under 0.01 eV. The first transition at that point whose mean Kane energy is 1 eV or more lies 2.34 eV higher.", "Direct absorption that is under 1 per μm, but can still matter in a thick piece, begins at the least direct gap of 1.49 eV.", "Some polarisation reaches 1 per μm at 2.08 eV, and at 2.24 eV all of them do, a spread of 0.16 eV. By axis, it is first reached at 2.16 eV across c and 2.18 eV along c.", "Up to 8 eV, the mean ε₂, smoothed, has peaks of 14 at 3.9 eV and 4.7 at 6.7 eV.", "Light of 589 nm lies above the direct gap, so the index there is the real part of a complex one, which we haven't tested and which can change fast with the wavelength. The mean index rises by 0.2869 from 656 to 486 nm, for an Abbe number of 6.7, which doesn't count, since the crystal absorbs at or near those wavelengths.", "Sunlight (AM1.5G) offers 29.5 mA/cm² above the band gap of 1.48 eV, of which a film 500 nm thick on a mirror, with no reflection at its front, absorbs 12.0. With only the radiative loss of a perfect absorber with that gap, a film's efficiency would be 12.8%. That is as uncertain as the absorption near the edge.", "The shift exceeds the gap that it corrects, so the strength of the absorption near the edge is uncertain. Where that absorption is strong, the index is uncertain too, even at long wavelengths. In a magnet one shift for all transitions is crude, and those within an ion's own shell, which colour many such crystals, are missing.", "The order of its spins splits polarisations that the given structure makes alike, so the spread of the onsets is unsure, and the birefringence may owe something to that order."]}, "run_times": {"this_property": ["HSE06 single point with band energies (26 atoms, 24 k-points, bands at 1 k-point, spin-polarised): 7.3 min on 16 vCPUs (AMD EPYC).", "r²SCAN+U single point with independent-particle optics, 2 runs (26 atoms, 216 k-points, spin-polarised): 81 s (1 k-point for the optics, 70 empty bands) and 96 min (106 empty bands) on 16 vCPUs.", "Together these used 28 vCPU-hours."]}}